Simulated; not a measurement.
{"material": "amorphous La₀.₉Sc₀.₁O₁.₅ on GaN", "family": "amorphous insulators on GaN and silicon carbide", "design": {"channel": "GaN", "host": "La", "guest": "Sc", "share": 0.1, "nitrogen": 0}, "what": "one periodic stack of amorphous La₀.₉Sc₀.₁O₁.₅ and GaN(0001), with two interfaces", "formula": "Ga120La36Sc4H18N120O69", "method": "Quenched from the melt with the learned potential PET-MAD, and partly relaxed in r²SCAN with the channel's inner planes held. The barriers use this stack's line-up, HSE06 edges for the channel, and dielectric-dependent PBE0 edges for the vibrating glass. The channel is two mirrored halves, whose backs are capped with hydrogen and face each other across a gap.", "check_against_measurements": {"summary": "Barriers for holes were compared with 18 photoemission values from three groups, mostly of simple oxides on GaN. A change of insulator within one group's values was 0.63 eV off, against 1.03 eV for predicting no change, but among the metal oxides alone it was hardly better than predicting no change. Barriers for electrons failed the same check (1.6 eV off, no better than no change), and oxynitrides, the interface's own dipole and the other properties are unchecked.", "properties": {"barrier for holes": {"bar": "missed, with an error in a change of 0.63 eV, where 0.5 was allowed and predicting no change gives 1.03", "least_change_taken_as_resolved": "0.65 eV"}}, "failed": {"barrier for electrons": "an error in a change of 1.63 eV, against a bar of 0.50 and 1.60 for predicting no change"}}, "known_limit": "Against 12 measured cases on GaN and SiC, ten of this method's conduction edges were within about 0.8 eV, as often high as low. MgO's was about 3 eV too low, and that of an oxide of Al and Ti 1.5 eV too high. So a change in the barrier for electrons between insulators was no better than predicting none.", "caveats": ["By our own rule, a cell is partly crystallised if its cations' strongest Bragg peak is over half a perfect crystal's. Glassy ones have 0.15 to 0.4 of it, and some lie between.", "The hybrid's gaps of these glasses can miss those of real films by about 2 eV either way. Silica's is 9.9 eV against a measured 8.9 (Afanas'ev and Stesmans, 2000), and MgO's barriers on GaN are 2.3 eV for holes and 0.1 for electrons, against a measured 1.2 and 2.8 (Supardan and colleagues, 2019)."], "against_photoemission": "This very pair wasn't compared. In the check's La₂O₃ on GaN, the barrier for holes is 0.97 eV below one group's measured value. This design may miss by another amount.", "quench_ps": 13.8, "partly_crystallised": false, "strongest_bragg_peak_of_the_cations": 0.245, "barriers_ev": {"electrons": 1.321, "holes": 0.515}, "r2scan_gap_at_one_k_point_ev": 1.995, "largest_force_left_ev_angstrom": 0.225, "structure_from_learned_potential": {"lattice_angstrom": [[9.567, 5.524, 0.0], [-9.567, 5.524, 0.0], [0.0, 0.0, 49.077]], "sites_fractional": [["Ga", 0.9982, 0.499, 0.5632], ["Ga", 0.1723, 0.8446, 0.5725], ["Ga", 0.9961, 0.9955, 0.571], ["Ga", 0.1703, 0.3409, 0.5719], ["Ga", 0.3355, 0.6719, 0.5729], ["Ga", 0.3256, 0.1738, 0.5717], ["Ga", 0.5042, 0.5018, 0.5632], ["Ga", 0.6662, 0.8317, 0.5732], ["Ga", 0.5014, 0.0007, 0.5711], ["Ga", 0.6592, 0.3244, 0.5726], ["Ga", 0.8434, 0.6608, 0.5734], ["Ga", 0.8372, 0.1673, 0.5729], ["N", 0.1662, 0.6698, 0.5591], ["N", 0.337, 0.0097, 0.5587], ["N", 0.1593, 0.169, 0.5581], ["N", 0.3378, 0.5056, 0.5581], ["N", 0.5009, 0.8328, 0.5586], ["N", 0.4979, 0.3321, 0.5576], ["N", 0.6757, 0.6676, 0.5598], ["N", 0.8301, 0.9978, 0.5587], ["N", 0.6707, 0.1664, 0.5587], ["N", 0.8266, 0.4912, 0.5579], ["N", 0.0009, 0.8304, 0.5585], ["N", 0.0016, 0.3337, 0.5579], ["Ga", 0.1689, 0.6697, 0.5183], ["Ga", 0.3341, 0.0015, 0.519], ["Ga", 0.1656, 0.1665, 0.5187], ["Ga", 0.3318, 0.5006, 0.5179], ["Ga", 0.5008, 0.8337, 0.519], ["Ga", 0.4995, 0.3306, 0.5176], ["Ga", 0.6705, 0.6699, 0.5185], ["Ga", 0.8329, 0.9999, 0.5191], ["Ga", 0.6676, 0.1664, 0.5191], ["Ga", 0.8301, 0.4989, 0.5179], ["Ga", 0.0005, 0.8332, 0.5189], ["Ga", 0.9995, 0.3305, 0.5178], ["N", 0.0, 0.5, 0.5057], ["N", 0.1667, 0.8333, 0.5057], ["N", 0.0, 0.0, 0.5057], ["N", 0.1667, 0.3333, 0.5057], ["N", 0.3333, 0.6667, 0.5057], ["N", 0.3333, 0.1667, 0.5057], ["N", 0.5, 0.5, 0.5057], ["N", 0.6667, 0.8333, 0.5057], ["N", 0.5, 0.0, 0.5057], ["N", 0.6667, 0.3333, 0.5057], ["N", 0.8333, 0.6667, 0.5057], ["N", 0.8333, 0.1667, 0.5057], ["Ga", 0.0, 0.5, 0.4659], ["Ga", 0.1667, 0.8333, 0.4659], ["Ga", 0.0, 0.0, 0.4659], ["Ga", 0.1667, 0.3333, 0.4659], ["Ga", 0.3333, 0.6667, 0.4659], ["Ga", 0.3333, 0.1667, 0.4659], ["Ga", 0.5, 0.5, 0.4659], ["Ga", 0.6667, 0.8333, 0.4659], ["Ga", 0.5, 0.0, 0.4659], ["Ga", 0.6667, 0.3333, 0.4659], ["Ga", 0.8333, 0.6667, 0.4659], ["Ga", 0.8333, 0.1667, 0.4659], ["N", 0.1667, 0.6667, 0.4528], ["N", 0.3333, 1.0, 0.4528], ["N", 0.1667, 0.1667, 0.4528], ["N", 0.3333, 0.5, 0.4528], ["N", 0.5, 0.8333, 0.4528], ["N", 0.5, 0.3333, 0.4528], ["N", 0.6667, 0.6667, 0.4528], ["N", 0.8333, 1.0, 0.4528], ["N", 0.6667, 0.1667, 0.4528], ["N", 0.8333, 0.5, 0.4528], ["N", 0.0, 0.8333, 0.4528], ["N", 1.0, 0.3333, 0.4528], ["Ga", 0.1667, 0.6667, 0.4129], ["Ga", 0.3333, 1.0, 0.4129], ["Ga", 0.1667, 0.1667, 0.4129], ["Ga", 0.3333, 0.5, 0.4129], ["Ga", 0.5, 0.8333, 0.4129], ["Ga", 0.5, 0.3333, 0.4129], ["Ga", 0.6667, 0.6667, 0.4129], ["Ga", 0.8333, 1.0, 0.4129], ["Ga", 0.6667, 0.1667, 0.4129], ["Ga", 0.8333, 0.5, 0.4129], ["Ga", 0.0, 0.8333, 0.4129], ["Ga", 1.0, 0.3333, 0.4129], ["N", 0.0, 0.5, 0.3999], ["N", 0.1667, 0.8333, 0.3999], ["N", 0.0, 0.0, 0.3999], ["N", 0.1667, 0.3333, 0.3999], ["N", 0.3333, 0.6667, 0.3999], ["N", 0.3333, 0.1667, 0.3999], ["N", 0.5, 0.5, 0.3999], ["N", 0.6667, 0.8333, 0.3999], ["N", 0.5, 0.0, 0.3999], ["N", 0.6667, 0.3333, 0.3999], ["N", 0.8333, 0.6667, 0.3999], ["N", 0.8333, 0.1667, 0.3999], ["Ga", 0.0, 0.5, 0.36], ["Ga", 0.1667, 0.8333, 0.36], ["Ga", 0.0, 0.0, 0.36], ["Ga", 0.1667, 0.3333, 0.36], ["Ga", 0.3333, 0.6667, 0.36], ["Ga", 0.3333, 0.1667, 0.36], ["Ga", 0.5, 0.5, 0.36], ["Ga", 0.6667, 0.8333, 0.36], ["Ga", 0.5, 0.0, 0.36], ["Ga", 0.6667, 0.3333, 0.36], ["Ga", 0.8333, 0.6667, 0.36], ["Ga", 0.8333, 0.1667, 0.36], ["N", 0.1667, 0.6667, 0.347], ["N", 0.3333, 1.0, 0.347], ["N", 0.1667, 0.1667, 0.347], ["N", 0.3333, 0.5, 0.347], ["N", 0.5, 0.8333, 0.347], ["N", 0.5, 0.3333, 0.347], ["N", 0.6667, 0.6667, 0.347], ["N", 0.8333, 1.0, 0.347], ["N", 0.6667, 0.1667, 0.347], ["N", 0.8333, 0.5, 0.347], ["N", 0.0, 0.8333, 0.347], ["N", 1.0, 0.3333, 0.347], ["H", 0.3333, 1.0, 0.3262], ["H", 0.1667, 0.1667, 0.3262], ["H", 0.3333, 0.5, 0.3262], ["H", 0.5, 0.8333, 0.3262], ["H", 0.6667, 0.6667, 0.3262], ["H", 0.6667, 0.1667, 0.3262], ["H", 0.8333, 0.5, 0.3262], ["H", 0.0, 0.8333, 0.3262], ["H", 1.0, 0.3333, 0.3262], ["Ga", 0.0044, 0.512, 0.9997], ["Ga", 0.1706, 0.8493, 0.004], ["Ga", 0.0204, 0.9981, 0.0051], ["Ga", 0.1567, 0.3274, 0.0008], ["Ga", 0.3347, 0.6649, 0.9979], ["Ga", 0.3191, 0.15, 0.0022], ["Ga", 0.4934, 0.4896, 0.0005], ["Ga", 0.6694, 0.8263, 0.9988], ["Ga", 0.5043, 0.0012, 0.9975], ["Ga", 0.669, 0.3328, 0.997], ["Ga", 0.8393, 0.6709, 0.9995], ["Ga", 0.8308, 0.158, 0.0002], ["N", 0.1738, 0.6771, 0.0122], ["N", 0.3445, 0.0009, 0.0149], ["N", 0.1699, 0.1733, 0.0161], ["N", 0.3282, 0.496, 0.0125], ["N", 0.5046, 0.8333, 0.0111], ["N", 0.4951, 0.3212, 0.0115], ["N", 0.6645, 0.6582, 0.0124], ["N", 0.8424, 0.9942, 0.012], ["N", 0.6677, 0.1658, 0.0121], ["N", 0.8317, 0.5006, 0.0121], ["N", 0.9977, 0.8255, 0.0168], ["N", 0.9939, 0.336, 0.0124], ["Ga", 0.168, 0.6674, 0.0527], ["Ga", 0.3361, 0.0006, 0.0542], ["Ga", 0.1679, 0.1687, 0.0549], ["Ga", 0.3328, 0.4998, 0.0526], ["Ga", 0.5003, 0.8336, 0.0518], ["Ga", 0.5003, 0.3318, 0.0523], ["Ga", 0.6668, 0.6658, 0.0525], ["Ga", 0.8336, 0.9991, 0.0528], ["Ga", 0.6661, 0.1668, 0.0521], ["Ga", 0.8327, 0.4998, 0.0522], ["Ga", 0.9987, 0.8311, 0.0554], ["Ga", 0.9988, 0.3338, 0.0526], ["N", 0.0, 0.5, 0.066], ["N", 0.1667, 0.8333, 0.066], ["N", 0.0, 0.0, 0.066], ["N", 0.1667, 0.3333, 0.066], ["N", 0.3333, 0.6667, 0.066], ["N", 0.3333, 0.1667, 0.066], ["N", 0.5, 0.5, 0.066], ["N", 0.6667, 0.8333, 0.066], ["N", 0.5, 0.0, 0.066], ["N", 0.6667, 0.3333, 0.066], ["N", 0.8333, 0.6667, 0.066], ["N", 0.8333, 0.1667, 0.066], ["Ga", 0.0, 0.5, 0.1058], ["Ga", 0.1667, 0.8333, 0.1058], ["Ga", 0.0, 0.0, 0.1058], ["Ga", 0.1667, 0.3333, 0.1058], ["Ga", 0.3333, 0.6667, 0.1058], ["Ga", 0.3333, 0.1667, 0.1058], ["Ga", 0.5, 0.5, 0.1058], ["Ga", 0.6667, 0.8333, 0.1058], ["Ga", 0.5, 0.0, 0.1058], ["Ga", 0.6667, 0.3333, 0.1058], ["Ga", 0.8333, 0.6667, 0.1058], ["Ga", 0.8333, 0.1667, 0.1058], ["N", 0.1667, 0.6667, 0.1189], ["N", 0.3333, 1.0, 0.1189], ["N", 0.1667, 0.1667, 0.1189], ["N", 0.3333, 0.5, 0.1189], ["N", 0.5, 0.8333, 0.1189], ["N", 0.5, 0.3333, 0.1189], ["N", 0.6667, 0.6667, 0.1189], ["N", 0.8333, 1.0, 0.1189], ["N", 0.6667, 0.1667, 0.1189], ["N", 0.8333, 0.5, 0.1189], ["N", 0.0, 0.8333, 0.1189], ["N", 1.0, 0.3333, 0.1189], ["Ga", 0.1667, 0.6667, 0.1588], ["Ga", 0.3333, 1.0, 0.1588], ["Ga", 0.1667, 0.1667, 0.1588], ["Ga", 0.3333, 0.5, 0.1588], ["Ga", 0.5, 0.8333, 0.1588], ["Ga", 0.5, 0.3333, 0.1588], ["Ga", 0.6667, 0.6667, 0.1588], ["Ga", 0.8333, 1.0, 0.1588], ["Ga", 0.6667, 0.1667, 0.1588], ["Ga", 0.8333, 0.5, 0.1588], ["Ga", 0.0, 0.8333, 0.1588], ["Ga", 1.0, 0.3333, 0.1588], ["N", 0.0, 0.5, 0.1718], ["N", 0.1667, 0.8333, 0.1718], ["N", 0.0, 0.0, 0.1718], ["N", 0.1667, 0.3333, 0.1718], ["N", 0.3333, 0.6667, 0.1718], ["N", 0.3333, 0.1667, 0.1718], ["N", 0.5, 0.5, 0.1718], ["N", 0.6667, 0.8333, 0.1718], ["N", 0.5, 0.0, 0.1718], ["N", 0.6667, 0.3333, 0.1718], ["N", 0.8333, 0.6667, 0.1718], ["N", 0.8333, 0.1667, 0.1718], ["Ga", 0.0, 0.5, 0.2117], ["Ga", 0.1667, 0.8333, 0.2117], ["Ga", 0.0, 0.0, 0.2117], ["Ga", 0.1667, 0.3333, 0.2117], ["Ga", 0.3333, 0.6667, 0.2117], ["Ga", 0.3333, 0.1667, 0.2117], ["Ga", 0.5, 0.5, 0.2117], ["Ga", 0.6667, 0.8333, 0.2117], ["Ga", 0.5, 0.0, 0.2117], ["Ga", 0.6667, 0.3333, 0.2117], ["Ga", 0.8333, 0.6667, 0.2117], ["Ga", 0.8333, 0.1667, 0.2117], ["N", 0.1667, 0.6667, 0.2247], ["N", 0.3333, 1.0, 0.2247], ["N", 0.1667, 0.1667, 0.2247], ["N", 0.3333, 0.5, 0.2247], ["N", 0.5, 0.8333, 0.2247], ["N", 0.5, 0.3333, 0.2247], ["N", 0.6667, 0.6667, 0.2247], ["N", 0.8333, 1.0, 0.2247], ["N", 0.6667, 0.1667, 0.2247], ["N", 0.8333, 0.5, 0.2247], ["N", 0.0, 0.8333, 0.2247], ["N", 1.0, 0.3333, 0.2247], ["H", 0.3333, 1.0, 0.2455], ["H", 0.1667, 0.1667, 0.2455], ["H", 0.3333, 0.5, 0.2455], ["H", 0.5, 0.8333, 0.2455], ["H", 0.6667, 0.6667, 0.2455], ["H", 0.6667, 0.1667, 0.2455], ["H", 0.8333, 0.5, 0.2455], ["H", 0.0, 0.8333, 0.2455], ["H", 1.0, 0.3333, 0.2455], ["La", 0.2263, 0.6228, 0.7615], ["Sc", 0.5447, 0.1344, 0.7003], ["O", 0.7703, 0.8981, 0.9081], ["La", 0.4899, 0.4597, 0.8728], ["O", 0.9317, 0.5492, 0.8363], ["La", 0.719, 0.4304, 0.645], ["O", 0.1591, 0.9255, 0.863], ["O", 0.058, 0.227, 0.7139], ["O", 0.3048, 0.283, 0.8456], ["La", 0.3916, 0.5383, 0.6362], ["O", 0.7013, 0.2396, 0.7894], ["O", 0.1631, 0.6452, 0.7156], ["Sc", 0.0525, 0.2277, 0.7576], ["O", 0.7121, 0.5694, 0.8921], ["O", 0.0354, 0.4008, 0.7596], ["O", 0.7858, 0.6109, 0.7306], ["O", 0.2416, 0.3471, 0.6655], ["O", 0.9556, 0.4911, 0.6677], ["O", 0.0715, 0.2407, 0.8], ["O", 0.5424, 0.2264, 0.6654], ["O", 0.0572, 0.9455, 0.9158], ["La", 0.8455, 0.7944, 0.6372], ["O", 0.6097, 0.845, 0.7295], ["O", 0.024, 0.5466, 0.9625], ["La", 0.9034, 0.9762, 0.8097], ["O", 0.5141, 0.5765, 0.8316], ["Sc", 0.3264, 0.9182, 0.8767], ["O", 0.3721, 0.8778, 0.84], ["O", 0.8676, 0.0544, 0.7586], ["O", 0.6628, 0.8138, 0.6106], ["La", 0.5832, 0.6325, 0.7482], ["La", 0.6777, 0.6101, 0.9385], ["La", 0.1232, 0.6659, 0.6324], ["O", 0.8757, 0.6282, 0.6093], ["La", 0.639, 0.0164, 0.7672], ["O", 0.0141, 0.2108, 0.909], ["La", 0.9571, 0.3881, 0.8078], ["O", 0.3236, 0.6686, 0.6095], ["O", 0.6154, 0.3001, 0.6086], ["La", 0.1129, 0.4417, 0.6918], ["O", 0.364, 0.5284, 0.7184], ["La", 0.3177, 0.3063, 0.7107], ["O", 0.3737, 0.2847, 0.9094], ["La", 0.4497, 0.7389, 0.8191], ["O", 0.7536, 0.2564, 0.9085], ["O", 0.4754, 0.6047, 0.9114], ["La", 0.1692, 0.1368, 0.8806], ["O", 0.4822, 0.4636, 0.9631], ["La", 0.3854, 0.0845, 0.6311], ["O", 0.1857, 0.6099, 0.808], ["La", 0.7109, 0.38, 0.7516], ["O", 0.9873, 0.9761, 0.6079], ["La", 0.9167, 0.3313, 0.9428], ["O", 0.8093, 0.2461, 0.8472], ["O", 0.0644, 0.8659, 0.7318], ["O", 0.382, 0.884, 0.7691], ["O", 0.5637, 0.4384, 0.7778], ["La", 0.2724, 0.0088, 0.7514], ["La", 0.9029, 0.8057, 0.8807], ["La", 0.5829, 0.1511, 0.8339], ["La", 0.928, 0.0022, 0.945], ["O", 0.2019, 0.8664, 0.6091], ["O", 0.3038, 0.1992, 0.6083], ["La", 0.1062, 0.7652, 0.9376], ["La", 0.7262, 0.5657, 0.8146], ["O", 0.8864, 0.78, 0.8332], ["Sc", 0.927, 0.754, 0.7627], ["O", 0.3626, 0.9664, 0.7086], ["O", 0.1124, 0.2765, 0.9647], ["O", 0.2422, 0.2282, 0.7562], ["La", 0.8132, 0.0983, 0.8825], ["O", 0.492, 0.2519, 0.7256], ["O", 0.337, 0.6459, 0.9605], ["O", 0.0868, 0.9033, 0.7873], ["O", 0.6854, 0.3434, 0.9591], ["O", 0.9046, 0.5803, 0.7802], ["O", 0.6252, 0.3732, 0.8464], ["O", 0.8108, 0.1236, 0.9629], ["La", 0.4102, 0.7876, 0.7009], ["O", 0.4813, 0.0039, 0.9599], ["La", 0.2962, 0.4227, 0.937], ["O", 0.865, 0.1739, 0.6101], ["La", 0.8125, 0.0373, 0.7078], ["O", 0.8679, 0.0054, 0.6616], ["O", 0.4999, 0.0972, 0.8807], ["La", 0.5241, 0.183, 0.9284], ["O", 0.4044, 0.5929, 0.7794], ["O", 0.7664, 0.7592, 0.78], ["O", 0.9881, 0.6517, 0.9011], ["O", 0.7088, 0.1755, 0.7259], ["La", 0.8287, 0.4477, 0.8768], ["La", 0.679, 0.0043, 0.6348], ["O", 0.2862, 0.6351, 0.664], ["La", 0.0721, 0.1788, 0.6328], ["O", 0.6788, 0.8117, 0.9614], ["La", 0.3338, 0.363, 0.8012], ["O", 0.9477, 0.0348, 0.8573], ["O", 0.8847, 0.7276, 0.9629], ["O", 0.1638, 0.997, 0.9773], ["O", 0.661, 0.9506, 0.8116], ["O", 0.317, 0.8325, 0.9121], ["O", 0.6293, 0.5754, 0.6487], ["La", 0.1105, 0.7738, 0.8232], ["O", 0.0363, 0.7879, 0.6594], ["La", 0.503, 0.8173, 0.9337], ["La", 0.99, 0.6907, 0.7004], ["O", 0.5083, 0.0044, 0.6084], ["O", 0.1835, 0.3788, 0.6083], ["O", 0.5998, 0.9909, 0.68]]}, "structure_after_r2scan": {"lattice_angstrom": [[9.567, 5.524, 0.0], [-9.567, 5.524, 0.0], [0.0, 0.0, 49.077]], "sites_fractional": [["Ga", 0.0004, 0.5002, 0.5628], ["Ga", 0.1684, 0.8405, 0.5701], ["Ga", 0.9968, 0.9963, 0.5717], ["Ga", 0.1732, 0.3395, 0.572], ["Ga", 0.3292, 0.6703, 0.5726], ["Ga", 0.3273, 0.1679, 0.5739], ["Ga", 0.5032, 0.502, 0.5649], ["Ga", 0.6646, 0.8404, 0.5736], ["Ga", 0.4946, 0.0002, 0.5727], ["Ga", 0.6701, 0.3271, 0.5738], ["Ga", 0.8393, 0.6644, 0.5738], ["Ga", 0.8412, 0.1698, 0.5726], ["N", 0.1653, 0.6702, 0.557], ["N", 0.3347, 0.0078, 0.558], ["N", 0.1636, 0.168, 0.5588], ["N", 0.3378, 0.5062, 0.5579], ["N", 0.4963, 0.8337, 0.5591], ["N", 0.5021, 0.3325, 0.56], ["N", 0.6721, 0.6717, 0.5604], ["N", 0.8322, 0.0003, 0.5584], ["N", 0.6694, 0.163, 0.5592], ["N", 0.8303, 0.4966, 0.5581], ["N", 0.9971, 0.8307, 0.558], ["N", 0.0054, 0.3358, 0.5578], ["Ga", 0.1687, 0.6694, 0.5176], ["Ga", 0.3345, 0.0018, 0.5189], ["Ga", 0.1662, 0.166, 0.5194], ["Ga", 0.3323, 0.5009, 0.5182], ["Ga", 0.5, 0.8341, 0.5196], ["Ga", 0.4997, 0.3303, 0.519], ["Ga", 0.6699, 0.6704, 0.5191], ["Ga", 0.8332, 0.0, 0.5193], ["Ga", 0.6669, 0.1652, 0.5197], ["Ga", 0.8303, 0.4996, 0.5182], ["Ga", 0.9996, 0.8333, 0.5189], ["Ga", 0.0002, 0.3307, 0.5179], ["N", 0.0, 0.5, 0.5057], ["N", 0.1667, 0.8333, 0.5057], ["N", 0.0, 0.0, 0.5057], ["N", 0.1667, 0.3333, 0.5057], ["N", 0.3333, 0.6667, 0.5057], ["N", 0.3333, 0.1667, 0.5057], ["N", 0.5, 0.5, 0.5057], ["N", 0.6667, 0.8333, 0.5057], ["N", 0.5, 0.0, 0.5057], ["N", 0.6667, 0.3333, 0.5057], ["N", 0.8333, 0.6667, 0.5057], ["N", 0.8333, 0.1667, 0.5057], ["Ga", 0.0, 0.5, 0.4659], ["Ga", 0.1667, 0.8333, 0.4659], ["Ga", 0.0, 0.0, 0.4659], ["Ga", 0.1667, 0.3333, 0.4659], ["Ga", 0.3333, 0.6667, 0.4659], ["Ga", 0.3333, 0.1667, 0.4659], ["Ga", 0.5, 0.5, 0.4659], ["Ga", 0.6667, 0.8333, 0.4659], ["Ga", 0.5, 0.0, 0.4659], ["Ga", 0.6667, 0.3333, 0.4659], ["Ga", 0.8333, 0.6667, 0.4659], ["Ga", 0.8333, 0.1667, 0.4659], ["N", 0.1667, 0.6667, 0.4528], ["N", 0.3333, 1.0, 0.4528], ["N", 0.1667, 0.1667, 0.4528], ["N", 0.3333, 0.5, 0.4528], ["N", 0.5, 0.8333, 0.4528], ["N", 0.5, 0.3333, 0.4528], ["N", 0.6667, 0.6667, 0.4528], ["N", 0.8333, 1.0, 0.4528], ["N", 0.6667, 0.1667, 0.4528], ["N", 0.8333, 0.5, 0.4528], ["N", 0.0, 0.8333, 0.4528], ["N", 1.0, 0.3333, 0.4528], ["Ga", 0.1667, 0.6667, 0.4129], ["Ga", 0.3333, 1.0, 0.4129], ["Ga", 0.1667, 0.1667, 0.4129], ["Ga", 0.3333, 0.5, 0.4129], ["Ga", 0.5, 0.8333, 0.4129], ["Ga", 0.5, 0.3333, 0.4129], ["Ga", 0.6667, 0.6667, 0.4129], ["Ga", 0.8333, 1.0, 0.4129], ["Ga", 0.6667, 0.1667, 0.4129], ["Ga", 0.8333, 0.5, 0.4129], ["Ga", 0.0, 0.8333, 0.4129], ["Ga", 1.0, 0.3333, 0.4129], ["N", 0.0, 0.5, 0.3999], ["N", 0.1667, 0.8333, 0.3999], ["N", 0.0, 0.0, 0.3999], ["N", 0.1667, 0.3333, 0.3999], ["N", 0.3333, 0.6667, 0.3999], ["N", 0.3333, 0.1667, 0.3999], ["N", 0.5, 0.5, 0.3999], ["N", 0.6667, 0.8333, 0.3999], ["N", 0.5, 0.0, 0.3999], ["N", 0.6667, 0.3333, 0.3999], ["N", 0.8333, 0.6667, 0.3999], ["N", 0.8333, 0.1667, 0.3999], ["Ga", 0.0, 0.5, 0.36], ["Ga", 0.1667, 0.8333, 0.36], ["Ga", 0.0, 0.0, 0.36], ["Ga", 0.1667, 0.3333, 0.36], ["Ga", 0.3333, 0.6667, 0.36], ["Ga", 0.3333, 0.1667, 0.36], ["Ga", 0.5, 0.5, 0.36], ["Ga", 0.6667, 0.8333, 0.36], ["Ga", 0.5, 0.0, 0.36], ["Ga", 0.6667, 0.3333, 0.36], ["Ga", 0.8333, 0.6667, 0.36], ["Ga", 0.8333, 0.1667, 0.36], ["N", 0.1667, 0.6667, 0.347], ["N", 0.3333, 1.0, 0.347], ["N", 0.1667, 0.1667, 0.347], ["N", 0.3333, 0.5, 0.347], ["N", 0.5, 0.8333, 0.347], ["N", 0.5, 0.3333, 0.347], ["N", 0.6667, 0.6667, 0.347], ["N", 0.8333, 1.0, 0.347], ["N", 0.6667, 0.1667, 0.347], ["N", 0.8333, 0.5, 0.347], ["N", 0.0, 0.8333, 0.347], ["N", 1.0, 0.3333, 0.347], ["H", 0.3333, 1.0, 0.3262], ["H", 0.1667, 0.1667, 0.3262], ["H", 0.3333, 0.5, 0.3262], ["H", 0.5, 0.8333, 0.3262], ["H", 0.6667, 0.6667, 0.3262], ["H", 0.6667, 0.1667, 0.3262], ["H", 0.8333, 0.5, 0.3262], ["H", 0.0, 0.8333, 0.3262], ["H", 1.0, 0.3333, 0.3262], ["Ga", 0.0067, 0.5092, 0.0002], ["Ga", 0.1706, 0.8494, 0.0039], ["Ga", 0.0192, 0.997, 0.0039], ["Ga", 0.1589, 0.3245, 0.0009], ["Ga", 0.3356, 0.6692, 0.9982], ["Ga", 0.3186, 0.1494, 0.0019], ["Ga", 0.4904, 0.4911, 0.9998], ["Ga", 0.6711, 0.8297, 0.9983], ["Ga", 0.505, 0.0038, 0.9981], ["Ga", 0.6642, 0.3322, 0.997], ["Ga", 0.8372, 0.6663, 1.0], ["Ga", 0.8338, 0.1656, 0.9999], ["N", 0.1734, 0.6779, 0.0126], ["N", 0.344, 0.0015, 0.0153], ["N", 0.1693, 0.1691, 0.0164], ["N", 0.327, 0.4978, 0.0126], ["N", 0.5063, 0.8358, 0.0116], ["N", 0.4928, 0.3233, 0.0114], ["N", 0.6637, 0.6592, 0.0121], ["N", 0.8434, 0.9983, 0.0113], ["N", 0.6686, 0.1687, 0.0124], ["N", 0.8317, 0.4971, 0.0123], ["N", 0.9961, 0.8249, 0.0166], ["N", 0.9984, 0.3364, 0.0131], ["Ga", 0.1681, 0.6679, 0.0527], ["Ga", 0.3359, 0.0007, 0.0541], ["Ga", 0.1676, 0.168, 0.0548], ["Ga", 0.3325, 0.5, 0.0523], ["Ga", 0.5007, 0.8341, 0.0517], ["Ga", 0.4997, 0.3319, 0.052], ["Ga", 0.6663, 0.6659, 0.0521], ["Ga", 0.8341, 0.9996, 0.0522], ["Ga", 0.6662, 0.1672, 0.052], ["Ga", 0.8326, 0.4991, 0.0521], ["Ga", 0.9986, 0.8314, 0.055], ["Ga", 0.9994, 0.3338, 0.0526], ["N", 0.0, 0.5, 0.066], ["N", 0.1667, 0.8333, 0.066], ["N", 0.0, 0.0, 0.066], ["N", 0.1667, 0.3333, 0.066], ["N", 0.3333, 0.6667, 0.066], ["N", 0.3333, 0.1667, 0.066], ["N", 0.5, 0.5, 0.066], ["N", 0.6667, 0.8333, 0.066], ["N", 0.5, 0.0, 0.066], ["N", 0.6667, 0.3333, 0.066], ["N", 0.8333, 0.6667, 0.066], ["N", 0.8333, 0.1667, 0.066], ["Ga", 0.0, 0.5, 0.1058], ["Ga", 0.1667, 0.8333, 0.1058], ["Ga", 0.0, 0.0, 0.1058], ["Ga", 0.1667, 0.3333, 0.1058], ["Ga", 0.3333, 0.6667, 0.1058], ["Ga", 0.3333, 0.1667, 0.1058], ["Ga", 0.5, 0.5, 0.1058], ["Ga", 0.6667, 0.8333, 0.1058], ["Ga", 0.5, 0.0, 0.1058], ["Ga", 0.6667, 0.3333, 0.1058], ["Ga", 0.8333, 0.6667, 0.1058], ["Ga", 0.8333, 0.1667, 0.1058], ["N", 0.1667, 0.6667, 0.1189], ["N", 0.3333, 1.0, 0.1189], ["N", 0.1667, 0.1667, 0.1189], ["N", 0.3333, 0.5, 0.1189], ["N", 0.5, 0.8333, 0.1189], ["N", 0.5, 0.3333, 0.1189], ["N", 0.6667, 0.6667, 0.1189], ["N", 0.8333, 1.0, 0.1189], ["N", 0.6667, 0.1667, 0.1189], ["N", 0.8333, 0.5, 0.1189], ["N", 0.0, 0.8333, 0.1189], ["N", 1.0, 0.3333, 0.1189], ["Ga", 0.1667, 0.6667, 0.1588], ["Ga", 0.3333, 1.0, 0.1588], ["Ga", 0.1667, 0.1667, 0.1588], ["Ga", 0.3333, 0.5, 0.1588], ["Ga", 0.5, 0.8333, 0.1588], ["Ga", 0.5, 0.3333, 0.1588], ["Ga", 0.6667, 0.6667, 0.1588], ["Ga", 0.8333, 1.0, 0.1588], ["Ga", 0.6667, 0.1667, 0.1588], ["Ga", 0.8333, 0.5, 0.1588], ["Ga", 0.0, 0.8333, 0.1588], ["Ga", 1.0, 0.3333, 0.1588], ["N", 0.0, 0.5, 0.1718], ["N", 0.1667, 0.8333, 0.1718], ["N", 0.0, 0.0, 0.1718], ["N", 0.1667, 0.3333, 0.1718], ["N", 0.3333, 0.6667, 0.1718], ["N", 0.3333, 0.1667, 0.1718], ["N", 0.5, 0.5, 0.1718], ["N", 0.6667, 0.8333, 0.1718], ["N", 0.5, 0.0, 0.1718], ["N", 0.6667, 0.3333, 0.1718], ["N", 0.8333, 0.6667, 0.1718], ["N", 0.8333, 0.1667, 0.1718], ["Ga", 0.0, 0.5, 0.2117], ["Ga", 0.1667, 0.8333, 0.2117], ["Ga", 0.0, 0.0, 0.2117], ["Ga", 0.1667, 0.3333, 0.2117], ["Ga", 0.3333, 0.6667, 0.2117], ["Ga", 0.3333, 0.1667, 0.2117], ["Ga", 0.5, 0.5, 0.2117], ["Ga", 0.6667, 0.8333, 0.2117], ["Ga", 0.5, 0.0, 0.2117], ["Ga", 0.6667, 0.3333, 0.2117], ["Ga", 0.8333, 0.6667, 0.2117], ["Ga", 0.8333, 0.1667, 0.2117], ["N", 0.1667, 0.6667, 0.2247], ["N", 0.3333, 1.0, 0.2247], ["N", 0.1667, 0.1667, 0.2247], ["N", 0.3333, 0.5, 0.2247], ["N", 0.5, 0.8333, 0.2247], ["N", 0.5, 0.3333, 0.2247], ["N", 0.6667, 0.6667, 0.2247], ["N", 0.8333, 1.0, 0.2247], ["N", 0.6667, 0.1667, 0.2247], ["N", 0.8333, 0.5, 0.2247], ["N", 0.0, 0.8333, 0.2247], ["N", 1.0, 0.3333, 0.2247], ["H", 0.3333, 1.0, 0.2455], ["H", 0.1667, 0.1667, 0.2455], ["H", 0.3333, 0.5, 0.2455], ["H", 0.5, 0.8333, 0.2455], ["H", 0.6667, 0.6667, 0.2455], ["H", 0.6667, 0.1667, 0.2455], ["H", 0.8333, 0.5, 0.2455], ["H", 0.0, 0.8333, 0.2455], ["H", 1.0, 0.3333, 0.2455], ["La", 0.2059, 0.639, 0.7607], ["Sc", 0.5197, 0.145, 0.6991], ["O", 0.7544, 0.9267, 0.9059], ["La", 0.4726, 0.4763, 0.8729], ["O", 0.9112, 0.563, 0.8358], ["La", 0.6797, 0.4301, 0.6456], ["O", 0.1212, 0.8966, 0.8623], ["O", 0.0276, 0.2384, 0.7134], ["O", 0.2911, 0.2921, 0.8433], ["La", 0.3616, 0.5462, 0.6383], ["O", 0.67, 0.2553, 0.7885], ["O", 0.1354, 0.6664, 0.716], ["Sc", 0.0257, 0.2421, 0.7565], ["O", 0.7011, 0.5886, 0.8913], ["O", 0.0112, 0.4174, 0.7569], ["O", 0.7699, 0.6296, 0.7287], ["O", 0.2107, 0.3577, 0.6669], ["O", 0.9133, 0.508, 0.6687], ["O", 0.0476, 0.2605, 0.7989], ["O", 0.5108, 0.2149, 0.6621], ["O", 0.0336, 0.9381, 0.915], ["La", 0.812, 0.8068, 0.6365], ["O", 0.5799, 0.8575, 0.7287], ["O", 0.0319, 0.542, 0.9634], ["La", 0.8825, 0.9902, 0.8072], ["O", 0.4891, 0.5878, 0.8315], ["Sc", 0.2994, 0.9156, 0.8759], ["O", 0.3805, 0.9053, 0.841], ["O", 0.8408, 0.0692, 0.7582], ["O", 0.6601, 0.8532, 0.6108], ["La", 0.5611, 0.6466, 0.7465], ["La", 0.668, 0.6157, 0.9389], ["La", 0.0751, 0.6499, 0.631], ["O", 0.8484, 0.6384, 0.6106], ["La", 0.6115, 0.0312, 0.7667], ["O", 0.9931, 0.2383, 0.9109], ["La", 0.9312, 0.4012, 0.8059], ["O", 0.2802, 0.6473, 0.6079], ["O", 0.6894, 0.3139, 0.6099], ["La", 0.0776, 0.4556, 0.6941], ["O", 0.3268, 0.5465, 0.7181], ["La", 0.2907, 0.3236, 0.7109], ["O", 0.3442, 0.3043, 0.9088], ["La", 0.4343, 0.7548, 0.8179], ["O", 0.6947, 0.2391, 0.9049], ["O", 0.4634, 0.6195, 0.9113], ["La", 0.1817, 0.1374, 0.8774], ["O", 0.4709, 0.473, 0.9626], ["La", 0.3131, 0.0204, 0.6377], ["O", 0.1658, 0.6199, 0.8077], ["La", 0.6886, 0.3949, 0.7494], ["O", 0.9812, 0.9754, 0.6083], ["La", 0.8734, 0.3538, 0.9394], ["O", 0.783, 0.2588, 0.8452], ["O", 0.0377, 0.8939, 0.7301], ["O", 0.3513, 0.9023, 0.7705], ["O", 0.5403, 0.4538, 0.7755], ["La", 0.246, 0.0261, 0.7506], ["La", 0.8759, 0.8251, 0.8783], ["La", 0.553, 0.1674, 0.8332], ["La", 0.9329, 0.0421, 0.9423], ["O", 0.1774, 0.8463, 0.6064], ["O", 0.3079, 0.1744, 0.6107], ["La", 0.0875, 0.7612, 0.9379], ["La", 0.7001, 0.5772, 0.8127], ["O", 0.8578, 0.791, 0.8312], ["Sc", 0.9028, 0.7684, 0.7604], ["O", 0.3364, 0.9784, 0.7074], ["O", 0.1265, 0.2633, 0.9655], ["O", 0.2169, 0.243, 0.7555], ["La", 0.8173, 0.1254, 0.8797], ["O", 0.4716, 0.2716, 0.7227], ["O", 0.3414, 0.6652, 0.9609], ["O", 0.0611, 0.92, 0.7856], ["O", 0.6641, 0.3445, 0.959], ["O", 0.89, 0.6015, 0.7796], ["O", 0.603, 0.3893, 0.8457], ["O", 0.8196, 0.1536, 0.9628], ["La", 0.384, 0.7987, 0.6993], ["O", 0.4841, 0.0138, 0.9611], ["La", 0.2751, 0.4409, 0.937], ["O", 0.8837, 0.1886, 0.6091], ["La", 0.7856, 0.0477, 0.7074], ["O", 0.8479, 0.0174, 0.6607], ["O", 0.4073, 0.1171, 0.8784], ["La", 0.4813, 0.1675, 0.9274], ["O", 0.3877, 0.6133, 0.7781], ["O", 0.7428, 0.7711, 0.7778], ["O", 0.9603, 0.5911, 0.9092], ["O", 0.6847, 0.1894, 0.7248], ["La", 0.8028, 0.454, 0.8751], ["La", 0.6765, 0.0633, 0.634], ["O", 0.2431, 0.6429, 0.6636], ["La", 0.0642, 0.1772, 0.6342], ["O", 0.6839, 0.8257, 0.9609], ["La", 0.3082, 0.3803, 0.8003], ["O", 0.9466, 0.0509, 0.8563], ["O", 0.8746, 0.7062, 0.9634], ["O", 0.1637, 0.9904, 0.9769], ["O", 0.6463, 0.9626, 0.8095], ["O", 0.3266, 0.8787, 0.9141], ["O", 0.5974, 0.5872, 0.6472], ["La", 0.0825, 0.7797, 0.8197], ["O", 0.0597, 0.8282, 0.6567], ["La", 0.5077, 0.8358, 0.9332], ["La", 0.9811, 0.7266, 0.6981], ["O", 0.4788, 0.0019, 0.6097], ["O", 0.2026, 0.3663, 0.6082], ["O", 0.578, 0.0025, 0.6785]]}, "definitions": "The barrier for holes is the channel's valence edge less the insulator's, and that for electrons is the insulator's conduction edge less the channel's. By our own rule, the glass's valence edge passes over one filled level for every 20 anions, which in oxides usually puts it 0.2 to 0.7 eV under the highest, and with nitrogen can put it further. Its conduction edge passes over up to as many empty levels that are spread over fewer than ten atoms.", "run_times": ["r²SCAN and HSE06 on the channel's crystal (4 atoms): 11 s on 16 vCPUs (Intel Xeon).", "melt, quench and vibrations of the glass with PET-MAD, 6 runs (95 atoms): 1,626 to 1,825 s each on 4 vCPUs (AMD EPYC).", "r²SCAN relaxation of the glass in the DFT code, 6 runs (95 atoms): 167 to 710 s each on 16 vCPUs (AMD EPYC, Intel Xeon).", "levels of the glass in the DFT code, once with HSE06 and twice with dielectric-dependent PBE0, 6 runs (95 atoms): 281 to 521 s each on 16 vCPUs (AMD EPYC).", "melt and quench of the insulator on the channel with PET-MAD, 10 runs (277 atoms): 758 to 1,198 s each on 16 vCPUs (AMD EPYC, Intel Xeon).", "r²SCAN relaxation of the stack in the DFT code, 10 runs (367 atoms): 525 to 1,935 s each on 16 vCPUs (Intel Xeon)."]}